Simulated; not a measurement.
{"title": "AsH₂C(CH₃)₃(g) → AsHC(CH₃)₃* + H*, at the two atoms of one dimer (bare Ge and bare Ge) on Si(001)-2×1", "sort": "dissociative adsorption", "process": "epitaxy on Si from the vapour, or its doping, pretreatment or contamination", "equation": "AsH₂C(CH₃)₃(g) → AsHC(CH₃)₃* + H*", "surface": "Si(001)-2×1: rows of dimers, eight to a cell. It is clean. The site is the two atoms of one dimer (Ge and Ge), which are bare. In the equation, * marks a group on the surface.", "molecules": ["tert-butylarsine"], "series": [{"series": "dissociative adsorption, as the reaction changes (crystal: Si; face: (001)-2×1; cover of the other sites: none; at the two atoms of one dimer (bare Ge and bare Ge))", "what_changes": "the reaction", "here": "AsH₂C(CH₃)₃(g) → AsHC(CH₃)₃* + H*"}, {"series": "dissociative adsorption, as the site's atoms change (reaction: AsH₂C(CH₃)₃(g) → AsHC(CH₃)₃* + H*; crystal: Si; face: (001)-2×1; cover of the other sites: none; site: the two atoms of one dimer)", "what_changes": "the site's atoms", "here": "at the two atoms of one dimer (bare Ge and bare Ge)"}, {"series": "dissociative adsorption, as the cover of the other sites changes (reaction: AsH₂C(CH₃)₃(g) → AsHC(CH₃)₃* + H*; crystal: Si; face: (001)-2×1; at the two atoms of one dimer (bare Ge and bare Ge))", "what_changes": "the cover of the other sites", "here": "none"}, {"series": "dissociative adsorption, as the site changes (reaction: AsH₂C(CH₃)₃(g) → AsHC(CH₃)₃* + H*; crystal: Si; face: (001)-2×1; cover of the other sites: none; site's atoms: Ge and Ge)", "what_changes": "the site", "here": "at the two atoms of one dimer (bare Ge and bare Ge)"}], "method": {"slab": "The slab has 7 atomic layers, and was built at the bulk's r²SCAN+rVV10 lattice constants. Its lowest two layers are held, as is the underside's ending of H. The top's reconstruction and cover were chosen, and weren't tested against others. For this record DFT relaxed all but the 64 held atoms of the slab's 144 (Ge₂Si₁₁₀H₃₂), in a periodic cell of 15.37 by 15.37 Å at 90° (2.36 nm²) that is 27.5 Å high.", "dft": "Plane-wave PAW DFT in our DFT code, with a cutoff of 510 eV (around which the plane waves fade out), the single k-point (0.25, 0.25), Gaussian smearing of 0.02 eV and a dipole correction. Each gas is one molecule in a box, at the same cutoff. Structures were converged on r²SCAN+rVV10's own forces, to 0.03 eV/Å unless a doubt says otherwise, by our optimiser, in which a learned potential only chooses the next point. Each energy is then a single point with a search for lower electronic states, magnetic ones included. The values in HSE06-D3(BJ), rev-vdW-DF2 and RPBE are such single points on r²SCAN+rVV10's structures, and not those methods' own minima or saddles. RPBE has no dispersion term, so can put a state that dispersion binds, as it does a large adsorbed molecule, far too high.", "search": "Paths were searched with the potential PET-MAD (PET-MAD-S 1.6, learned from r²SCAN without spin), with D3(BJ) added. From 2 choices of reacting atoms it relaxed 224 poses with the bonds half made, tried to climb from 32 of them to saddles, and drove the bonds from 20 other starts, and found 40 paths, repeats included. Some of those tries were on this slab with its other bare atoms of group IV capped by H, since the potential can let them catch the fragments. A saddle from there was only a first guess on the bare slab. 3 of the lowest paths were then tried in DFT. The record gives one that runs downhill from the gas if there is one, and otherwise the lowest, preferring those without side reactions. Each saddle has a negative curvature in DFT, and was followed down on both sides. A lower path, or another reaction altogether, may exist. Any barrier between the gas and the path's start wasn't searched for in DFT.", "zero_point_terms": "They are harmonic, from the vibrations of 10 atoms at and around the reacting bonds, with all the others held. Each is for r²SCAN+rVV10's own states, and needn't suit a method whose value is between others. None is given for a value whose free molecule isn't wholly among those atoms.", "warnings": "The optimiser's points go through the program's interface for dynamics, which can warn of a trajectory's energy whenever the search jumps to an unrelated structure. A real change of electronic state at a given structure shows against its single point, and is then listed as a doubt."}, "known_errors": ["This sort of step missed our check against measurements. Against 3 measured activation energies of hydrides' and HCl's sticking on Si(001) and Ge(001), with zero-point terms added and the lowest of our mechanisms for each, r²SCAN+rVV10 was off by 0.33 eV on average (98% of their mean size), and too low in each. On the same structures the error was 0.26 eV (77%) in HSE06-D3(BJ), 0.21 eV (62%) in rev-vdW-DF2, 0.19 eV (57%) in RPBE. An apparent activation energy of sticking is only a rough measure of the saddle's energy from the gas.", "In 94 random steps of this kind, a second search with two to four times the tries found a path more than 0.1 eV lower, or one with no barrier, in 6, where barriers averaged 1.0 eV. Six slower ones hadn't ended, and neither search can find a mechanism that wasn't among its routes.", "On our structures, mostly of non-metals, VASP's single points repeated 133 of r²SCAN+rVV10's barriers to 0.008 eV on average (1% of their mean size), and 159 reaction energies to 0.012 eV (1%). A finer k-mesh moved such values by under 0.01 eV on average (under 1%), and by 0.17 eV at most.", "Energies are electronic ones, extrapolated to no smearing, with no zero-point, thermal or entropy terms and no spin–orbit coupling. They hold for this slab and coverage, and the slab's size wasn't varied for this case."], "doubts": ["Some of these results are doubtful; see the notes after them."], "reacting_bonds": {"site_and_mechanism": "AsHC(CH₃)₃ goes to a surface Ge atom and H to the other", "bonds_to_form": ["As145–Ge11", "H159–Ge12"], "bonds_to_break": ["As145–H159"]}, "outcome": "One saddle was found on the path.", "values": [{"quantity": "barrier", "definition": "The energy of the saddle less that of the adsorbed complex. The path itself starts 0.08 eV above the latter, and no barrier between those two was calculated.", "eV": {"r²SCAN+rVV10": 0.75, "HSE06-D3(BJ)": 0.89, "rev-vdW-DF2": 0.77, "RPBE": 0.73}, "agreement": "The slab's 3 methods with dispersion span 0.14 eV, or 19% of r²SCAN+rVV10's value.", "zero_point_term_to_add_eV": {"r²SCAN+rVV10": -0.08}}, {"quantity": "saddle's energy from the gas", "definition": "The energy of the saddle less that of the reactants apart. It's negative where the saddle lies below the gas's level.", "eV": {"r²SCAN+rVV10": -0.66, "HSE06-D3(BJ)": -0.76, "rev-vdW-DF2": -0.45, "RPBE": 0.29}, "agreement": "The slab's 3 methods with dispersion agree on the sign, and span 0.31 eV, or 47% of r²SCAN+rVV10's value. RPBE, without dispersion, has the opposite sign to r²SCAN+rVV10."}, {"quantity": "reverse barrier", "definition": "The energy of the saddle less that of the path's end.", "eV": {"r²SCAN+rVV10": 1.3, "HSE06-D3(BJ)": 1.34, "rev-vdW-DF2": 1.19, "RPBE": 1.03}, "agreement": "The slab's 3 methods with dispersion span 0.15 eV, or 12% of r²SCAN+rVV10's value.", "zero_point_term_to_add_eV": {"r²SCAN+rVV10": -0.07}}, {"quantity": "adsorption energy", "definition": "The energy of the adsorbed complex less that of the reactants apart. It's negative where the gas binds. In that state Ge11–As145 formed already, though none of the step's bonds has parted. Only places near the reacting sites were searched.", "eV": {"r²SCAN+rVV10": -1.42, "HSE06-D3(BJ)": -1.66, "rev-vdW-DF2": -1.22, "RPBE": -0.44}, "agreement": "The slab's 3 methods with dispersion agree on the sign, and span 0.44 eV, or 31% of r²SCAN+rVV10's value. RPBE, without dispersion, has the same sign as r²SCAN+rVV10."}, {"quantity": "reaction energy", "definition": "The energy of the path's end less that of the reactants apart. It's negative where the step releases energy. The product is the minimum in which this path ends, and may not be the lowest.", "eV": {"r²SCAN+rVV10": -1.97, "HSE06-D3(BJ)": -2.11, "rev-vdW-DF2": -1.64, "RPBE": -0.75}, "agreement": "The slab's 3 methods with dispersion agree on the sign, and span 0.47 eV, or 24% of r²SCAN+rVV10's value. RPBE, without dispersion, has the same sign as r²SCAN+rVV10."}, {"quantity": "reaction energy to the lowest product found", "definition": "The same equation's energy, to the lowest product of a separate search over sites and conformers, which a learned potential proposed and DFT relaxed. No path to that product was calculated. This case's series take this value. Its route or site, before it relaxed: AsHC(CH₃)₃ goes to a surface Ge atom and H to the other. In it Ge11 is bonded to H159, Si27, Si23 and Ge12; Ge12 is bonded to Si28, Si24, As145 and Ge11; As145 is bonded to H160, C146 and Ge12; H159 is bonded to Ge11.", "eV": {"r²SCAN+rVV10": -2.1, "HSE06-D3(BJ)": -2.23, "rev-vdW-DF2": -1.77, "RPBE": -0.83}, "agreement": "The slab's 3 methods with dispersion agree on the sign, and span 0.46 eV, or 22% of r²SCAN+rVV10's value. RPBE, without dispersion, has the same sign as r²SCAN+rVV10."}], "rate_constants": {"about": "log₁₀ of rates in s⁻¹ over one saddle at one site, by harmonic transition-state theory. Each takes its method's energies, and r²SCAN+rVV10's quantum vibrations of the atoms that the zero-point terms cover, with those under 50 cm⁻¹ raised to that. The spread is that of the methods with dispersion. It isn't the whole error, since tunnelling, other paths, anharmonic motion and the other atoms' entropy are left out. None is given where a barrier is too low for the theory, or from a molecule that the method binds by under 3kT. They haven't been checked against measurements, and aren't rates of growth or etching.", "tables": [{"of": "From the adsorbed complex over the saddle. The molecule can desorb instead, so this doesn't rank gases by how readily they react.", "rates": [{"celsius": 400, "log10_per_second": {"r²SCAN+rVV10": 7.5, "HSE06-D3(BJ)": 6.5, "rev-vdW-DF2": 7.4, "RPBE": 7.7}, "spread_in_decades": 1.0}, {"celsius": 600, "log10_per_second": {"r²SCAN+rVV10": 8.7, "HSE06-D3(BJ)": 7.9, "rev-vdW-DF2": 8.7, "RPBE": 8.9}, "spread_in_decades": 0.8}, {"celsius": 800, "log10_per_second": {"r²SCAN+rVV10": 9.5, "HSE06-D3(BJ)": 8.8, "rev-vdW-DF2": 9.4, "RPBE": 9.6}, "spread_in_decades": 0.7}, {"celsius": 1000, "log10_per_second": {"r²SCAN+rVV10": 10.0, "HSE06-D3(BJ)": 9.5, "rev-vdW-DF2": 10.0, "RPBE": 10.1}, "spread_in_decades": 0.5}]}, {"of": "Backwards from the path's end over the saddle.", "rates": [{"celsius": 400, "log10_per_second": {"r²SCAN+rVV10": 3.8, "HSE06-D3(BJ)": 3.5, "rev-vdW-DF2": 4.6, "RPBE": 5.8}, "spread_in_decades": 1.1}, {"celsius": 600, "log10_per_second": {"r²SCAN+rVV10": 5.9, "HSE06-D3(BJ)": 5.7, "rev-vdW-DF2": 6.6, "RPBE": 7.5}, "spread_in_decades": 0.9}, {"celsius": 800, "log10_per_second": {"r²SCAN+rVV10": 7.3, "HSE06-D3(BJ)": 7.1, "rev-vdW-DF2": 7.8, "RPBE": 8.6}, "spread_in_decades": 0.7}, {"celsius": 1000, "log10_per_second": {"r²SCAN+rVV10": 8.2, "HSE06-D3(BJ)": 8.1, "rev-vdW-DF2": 8.7, "RPBE": 9.3}, "spread_in_decades": 0.6}]}]}, "notes": ["HSE06-D3(BJ)'s values are less sure, since the program warned of the surface before the step, the saddle, the path's end and the adsorbed complex (dispersion reference change)."], "states": {"about": "All of these are r²SCAN+rVV10's, unless a key names another method. An atom's number is its place in the cell, and a bonded neighbour is any atom within about 1.3 times the sum of the covalent radii, which at a saddle can be a mere contact. Energies count from the surface before the step, with any arriving gas far away. An imaginary wavenumber is from DFT's curvature along a direction that the optimiser's model gave, so its size is a lower limit. Stiff vibrations are the harmonic ones above 1300 cm⁻¹, of the atoms around the reacting bonds alone. Bader's charges are left out where their basins were doubtful, and on a slab with covalent bonds between like atoms, where their signs can mislead. Löwdin's are on another scale, and are too positive by the electrons that their orbitals miss, as their mean shows. A slab's gap and edges are those of the whole thin slab at its k-points, surface states and underside included, so they aren't the material's own. Those points omit Γ, so they can overstate even the slab's gap, and serve only to compare states. Where a molecule has no bound empty level, its LUMO is a state of its box. The dipole is the whole cell's, and is positive where its positive end is on top.", "in_order": [{"state": "the surface before the step", "is": "a minimum", "bonded_neighbours_Å": {"Ge11": "Si23 2.38, Si27 2.38, Ge12 2.52", "Ge12": "Si28 2.47, Si24 2.47, Ge11 2.52"}, "loewdin_charges_e": {"Ge11": 0.19, "Ge12": -0.13, "mean of all atoms": 0.04}, "gap_eV": {"r²SCAN+rVV10": 0.61, "HSE06-D3(BJ)": 0.98}, "band_edges_from_the_vacuum_eV": {"r²SCAN+rVV10": {"highest_filled": -5.32, "lowest_empty": -4.72}, "HSE06-D3(BJ)": {"highest_filled": -5.48, "lowest_empty": -4.5}}, "dipole_e_Å": -0.29}, {"state": "the arriving gas", "is": "a molecule of AsC₄H₁₁", "lengths_Å": {"As145–H159": 1.52}, "stiff_vibrations_per_cm": [2159, 2173], "bonded_neighbours_Å": {"As145": "H160 1.52, H159 1.52, C146 2.01", "H159": "As145 1.52"}, "loewdin_charges_e": {"As145": 0.2, "H159": 0.0, "mean of all atoms": 0.03}, "homo_lumo_gap_eV": {"r²SCAN+rVV10": 5.76, "HSE06-D3(BJ)": 5.99}}, {"state": "the adsorbed complex", "is": "a minimum off the path, the lowest that was found with the gas whole, which may lie at another site", "energy_eV": -1.42, "lengths_Å": {"As145–H159": 1.5, "As145–Ge11": 2.5, "As145–Si27": 3.7}, "stiff_vibrations_per_cm": [2180, 2246], "bonded_neighbours_Å": {"Ge11": "Si23 2.40, Si27 2.41, As145 2.50, Ge12 2.57", "Si27": "Si43 2.34, Si42 2.38, Si15 2.38, Ge11 2.41", "As145": "H159 1.50, H160 1.51, C146 1.99, Ge11 2.50", "H159": "As145 1.50"}, "loewdin_charges_e": {"Ge11": 0.01, "Si27": 0.06, "As145": 0.53, "H159": 0.04, "mean of all atoms": 0.04}, "gap_eV": {"r²SCAN+rVV10": 0.61, "HSE06-D3(BJ)": 0.99}, "dipole_e_Å": 0.53}, {"state": "the path's start", "is": "a minimum", "energy_eV": -1.33, "lengths_Å": {"As145–Ge11": 2.49, "H159–Ge12": 3.55, "As145–H159": 1.5}}, {"state": "the saddle", "is": "a saddle", "energy_eV": -0.66, "lengths_Å": {"As145–Ge11": 2.44, "H159–Ge12": 2.02, "As145–H159": 1.69}, "angles_deg": {"H159–As145–Ge11": 84, "As145–H159–Ge12": 118}, "imaginary_wavenumber_per_cm": 720, "stiff_vibrations_per_cm": [2193], "bonded_neighbours_Å": {"Ge11": "Si27 2.38, Si23 2.39, As145 2.44, Ge12 2.53", "Ge12": "Si24 2.43, Si28 2.43, Ge11 2.53", "As145": "H160 1.51, H159 1.69, C146 2.04, Ge11 2.44", "H159": "As145 1.69"}, "loewdin_charges_e": {"Ge11": -0.02, "Ge12": -0.15, "As145": 0.35, "H159": 0.05, "mean of all atoms": 0.04}, "gap_eV": {"r²SCAN+rVV10": 0.62, "HSE06-D3(BJ)": 0.99}, "dipole_e_Å": 0.4}, {"state": "the path's end", "is": "a minimum", "energy_eV": -1.97, "lengths_Å": {"As145–Ge11": 2.44, "H159–Ge12": 1.54, "As145–H159": 3.37}, "stiff_vibrations_per_cm": [2067, 2129], "bonded_neighbours_Å": {"Ge11": "Si23 2.41, Si27 2.42, As145 2.44, Ge12 2.49", "Ge12": "H159 1.54, Si28 2.39, Si24 2.39, Ge11 2.49", "As145": "H160 1.53, C146 2.01, Ge11 2.44", "H159": "Ge12 1.54"}, "loewdin_charges_e": {"Ge11": 0.0, "Ge12": 0.07, "As145": 0.18, "H159": -0.01, "mean of all atoms": 0.04}, "gap_eV": {"r²SCAN+rVV10": 0.6, "HSE06-D3(BJ)": 0.98}, "dipole_e_Å": -0.04}]}, "structures": {"about": "Positions in Å of the reacting groups and the atoms that hold them, with the vacuum along +z. The slab is periodic in its plane, so two bonded atoms may be printed a cell apart. The minima and saddles are r²SCAN+rVV10's.", "the path's start": "Ge11 8.53 7.68 14.85; Ge12 11.04 7.69 15.39; Si23 7.81 5.65 13.80; Si24 11.43 5.86 13.79; Si27 7.80 9.72 13.80; Si28 11.43 9.51 13.79; As145 8.03 7.64 17.29; C146 6.29 7.56 18.26; C147 6.59 7.48 19.75; H148 5.64 7.43 20.29; H149 7.16 6.59 20.00; H150 7.13 8.36 20.11; C151 5.55 8.85 17.91; H152 4.56 8.83 18.38; H153 6.08 9.73 18.27; H154 5.39 8.95 16.83; C155 5.58 6.31 17.76; H156 4.59 6.25 18.23; H157 5.42 6.34 16.68; H158 6.13 5.41 18.01; H159 8.81 6.51 17.89; H160 8.73 8.80 17.94", "the saddle": "Ge11 8.38 7.70 14.85; Ge12 10.88 7.67 15.25; Si23 7.79 5.64 13.79; Si24 11.42 5.82 13.78; Si27 7.79 9.74 13.78; Si28 11.43 9.55 13.80; As145 8.42 7.70 17.29; C146 6.75 7.36 18.41; C147 7.18 7.22 19.86; H148 6.29 7.07 20.48; H149 7.84 6.36 20.01; H150 7.69 8.12 20.23; C151 5.87 8.58 18.19; H152 4.92 8.42 18.72; H153 6.32 9.49 18.58; H154 5.63 8.72 17.14; C155 6.11 6.09 17.88; H156 5.19 5.90 18.44; H157 5.83 6.20 16.83; H158 6.76 5.23 17.98; H159 10.07 7.37 17.08; H160 8.63 9.18 17.52", "the path's end": "Ge11 8.33 7.68 15.08; Ge12 10.82 7.69 15.01; Si23 7.81 5.69 13.82; Si24 11.44 5.77 13.73; Si27 7.80 9.68 13.83; Si28 11.44 9.61 13.73; As145 8.27 7.47 17.51; C146 6.34 7.74 17.99; C147 6.31 7.91 19.51; H148 5.27 8.01 19.85; H149 6.74 7.04 20.02; H150 6.86 8.79 19.83; C151 5.75 8.98 17.33; H152 4.69 9.09 17.60; H153 6.28 9.88 17.63; H154 5.80 8.91 16.24; C155 5.61 6.47 17.59; H156 4.55 6.53 17.88; H157 5.64 6.31 16.51; H158 6.04 5.59 18.07; H159 11.44 7.69 16.41; H160 8.68 8.93 17.67"}, "notes_on_the_results": {"doubts": ["The program warned of the lowest product in HSE06-D3(BJ) (dispersion reference change)."]}, "run_times": ["relaxations with the learned potential PET-MAD and D3(BJ) (144 atoms): 112 s on 8 vCPUs (AMD EPYC).", "r²SCAN+rVV10 relaxation in our DFT code, with the learned potential PET-MAD choosing the steps, 11 runs (144 to 160 atoms): 55 to 871 s each on 16 vCPUs (AMD EPYC).", "r²SCAN+rVV10 single point in our DFT code, with a search for lower electronic states, 14 runs (144 to 160 atoms): 121 to 433 s each on 16 vCPUs (AMD EPYC, AMD EPYC 9755).", "search for the step's paths with the learned potential PET-MAD and D3(BJ), 2 runs (160 to 174 atoms): 1,106 to 2,968 s each on 16 vCPUs (Intel Xeon).", "r²SCAN+rVV10 relaxation of a molecule in our DFT code, with the learned potential PET-MAD choosing the steps (16 atoms): 36 s on 8 vCPUs (AMD EPYC).", "r²SCAN+rVV10 single point of a molecule in our DFT code, with a search for lower electronic states (16 atoms): 24 s on 8 vCPUs (AMD EPYC).", "r²SCAN+rVV10 search for saddles and their ends in our DFT code, with the learned potential PET-MAD choosing the steps (160 atoms): 2,282 s on 16 vCPUs (Intel Xeon).", "search for the lowest product with the learned potential PET-MAD and D3(BJ) (160 atoms): 627 s on 16 vCPUs (AMD EPYC).", "rev-vdW-DF2 single point in our DFT code, with a search for lower electronic states, 2 runs (144 to 160 atoms): 60 to 89 s each on 16 vCPUs (AMD EPYC).", "RPBE single point in our DFT code, with a search for lower electronic states, 2 runs (144 to 160 atoms): 62 to 85 s each on 16 vCPUs (AMD EPYC).", "HSE06-D3(BJ) single point in our DFT code, with a search for lower electronic states (160 atoms): 30 s on one H100.", "rev-vdW-DF2 single point of a molecule in our DFT code, with a search for lower electronic states (16 atoms): 18 s on 8 vCPUs (AMD EPYC).", "RPBE single point of a molecule in our DFT code, with a search for lower electronic states (16 atoms): 15 s on 8 vCPUs (AMD EPYC).", "HSE06-D3(BJ) single point of a molecule in our DFT code, with a search for lower electronic states (16 atoms): 27 s on 8 vCPUs (AMD EPYC).", "HSE06-D3(BJ) single point in our DFT code, with a search for lower electronic states (144 atoms): 25 s on one H200.", "rev-vdW-DF2 single points on 3 structures in our DFT code, with a search for lower electronic states (160 atoms): 377 s on 16 vCPUs (AMD EPYC).", "RPBE single points on 3 structures in our DFT code, with a search for lower electronic states (160 atoms): 197 s on 16 vCPUs (AMD EPYC).", "HSE06-D3(BJ) single points on 3 structures in our DFT code, with a search for lower electronic states (160 atoms): 84 s on one H200.", "r²SCAN+rVV10 force constants by finite differences in our DFT code, 4 runs (144 to 160 atoms): 476 to 1,075 s each on 16 vCPUs (AMD EPYC).", "r²SCAN+rVV10 force constants by finite differences in our DFT code (16 atoms): 74 s on 8 vCPUs (AMD EPYC)."]}